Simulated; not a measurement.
{"material": "amorphous Ge₃₆Si₅Se₅₉", "family": "infrared chalcogenide glasses", "design": {"base": "Se", "second": "Ge", "second_percent": 36, "third": "Si", "third_percent": 5, "fourth": null, "fourth_percent": 0}, "nominal_atomic_percent": {"Ge": 36.0, "Se": 59.0, "Si": 5.0}, "method": "A learned potential (a NEP) cooled 6 melts of about 100 atoms (starting temperature 1200 K) at 0.7 K/ps, under 0.3 GPa, and another, PET-MAD, annealed them. r²SCAN+rVV10 then relaxed each glass's atoms and volume at 0 K. The melts were cooled under a load, which was chosen to bring six trial glasses near their measured densities. So fast a quench leaves more disorder than a real glass has, and the composition may really crystallise or unmix. VASP then calculated the cells in r²SCAN+rVV10 at one k-point, without spin. A cell counts as relaxed if no force is over 0.15 eV/Å. A learned potential proposes how the ions follow a strain or a field, and directions in which it slides are pinned. That can leave one cell's modulus a fifth too high. The moduli are Voigt's averages, an upper bound. Neighbours are counted within 0.4 Å of the sum of their covalent radii but not across four-membered rings, and their means are over the atoms. The mean bond length averages each kind of bond's median. The formation energy is from the elements' crystals and molecules, whose runs had their own cutoff and k-meshes, with no correction. The electrons' responses are plain r²SCAN's. The spectrum is of independent electrons on a finer mesh, with the empty bands raised by HSE06's shift. Tauc's line is fitted where α is 100,000 to 400,000 per cm. The index is at 1550 nm, from that spectrum alone. The index leaves out the defects' absorption, below the Tauc gap or under 0.25 eV in r²SCAN. A nearly gapless cell's index can be a fifth from the others'.", "check_against_measurements": {"summary": "Against measurements on chalcogenide films and glasses, this method's mean error, and its root-mean-square error in a change, were: density 3% low and 4% (32 cases, and 1 with no value); Young's modulus 14% low and 20% (32 cases); index 7% high and 11% (18 cases); dielectric constant κ 4% high and 24% (8 cases, and 2 with no value); Tauc gap 22% low and 29% (27 cases). Over amorphous materials of all sorts, they were 1% high and 2% for 50 bond lengths, and 1% high and 13% for 53 coordination numbers. Between like materials the Tauc gap did no better than predicting no change. There were too few cases to judge dielectric constant κ. No formation energy or thermal conductivity was compared.", "properties": {"density": {"bar": "met", "least_change_taken_as_resolved": "10%"}, "Young's modulus": {"bar": "missed, with an error in a change of 20%, against a bar of 13% and 44% for predicting no change", "least_change_taken_as_resolved": "22%"}, "refractive index": {"bar": "missed, with an error in a change of 11%, against a bar of 3.5% and 22% for predicting no change", "least_change_taken_as_resolved": "13%"}, "mean bond length": {"bar": "missed, with an error in a change of 2.7% among films, against a bar of 2% and 22% for predicting no change", "least_change_taken_as_resolved": "4%"}, "mean coordination number": {"bar": "missed, with an error in a change of 13% (15% among films), against a bar of 10% and 69% for predicting no change", "least_change_taken_as_resolved": "17%"}}, "failed": {"Tauc gap, between like materials": "an error in a change of 29%, against a bar of 9% and 24% for predicting no change"}}, "remarks": ["Tauc's line is fitted to the cells' mean r²SCAN spectrum of independent electrons, raised by that much, where α is 100,000 to 400,000 cm⁻¹."], "density_g_per_cm3": {"mean": 4.378, "standard_error": 0.028, "cells": 6}, "youngs_modulus_gpa": {"mean": 20.859, "standard_error": 0.916, "cells": 6}, "refractive_index": {"mean": 2.842, "standard_error": 0.021, "cells": 4}, "static_dielectric_constant": {"mean": 14.373, "standard_error": 0.388, "cells": 4}, "tauc_gap_ev": {"mean": 1.298, "standard_error": 0.117, "cells": 4}, "mean_coordination": {"mean": 2.783, "standard_error": 0.014, "cells": 6}, "mean_bond_length_angstrom": {"mean": 2.416, "standard_error": 0.006, "cells": 6}, "formation_energy_ev_per_atom": {"mean": -0.199, "standard_error": 0.002, "cells": 6}, "reuss_lower_bound_on_youngs_modulus_gpa": 18.106, "neighbours": {"Ge": {"Ge": {"number": 0.361, "median_distance_angstrom": 2.553}, "Se": {"number": 3.13, "median_distance_angstrom": 2.43}}, "Se": {"Ge": {"number": 1.91, "median_distance_angstrom": 2.43}, "Si": {"number": 0.339, "median_distance_angstrom": 2.29}}, "Si": {"Se": {"number": 4.0, "median_distance_angstrom": 2.29}}}, "spectrum": {"note": "Near and below the gap it includes the defect states that so fast a quench leaves.", "photon_energy_ev": [0.3, 0.8, 1.3, 1.8, 2.3, 2.8, 3.3, 3.8, 4.3], "epsilon_2": [0.0, 0.0, 0.127, 1.587, 3.448, 4.865, 6.509, 8.133, 9.27]}, "notes_on_the_results": {"remarks": ["HSE06's highest filled and lowest empty levels at Γ, which may be a defect's, lie 1.40, 1.42, 1.45, 1.24 eV apart in the cells. It puts the six levels on each side of the gap 0.46 eV further apart, on average, than r²SCAN does.", "The cells' own indices are 2.827, 2.827, 2.902, 2.810, and those cells' mean density is 4.412 g/cm³."]}, "run_times": ["melt and quench on a learned NEP in LAMMPS, and an anneal on PET-MAD-S 1.6, 6 runs (100 atoms): 1,373 to 1,543 s each on 4 vCPUs (AMD EPYC).", "r²SCAN+rVV10 relaxation in VASP, 6 runs (100 atoms): 387 to 2,736 s each on 16 vCPUs (AMD EPYC, Intel Xeon).", "r²SCAN response to a field in VASP, 4 runs (100 atoms): 1,198 to 2,202 s each on 16 vCPUs (AMD EPYC, Intel Xeon).", "r²SCAN+rVV10 force constants in VASP, 4 runs (100 atoms): 414 to 1,277 s each on 16 vCPUs (AMD EPYC, Intel Xeon).", "r²SCAN+rVV10 elastic constants in VASP, 6 runs (100 atoms): 524 to 1,778 s each on 16 vCPUs (AMD EPYC, Intel Xeon).", "HSE06 levels in VASP, 4 runs (100 atoms): 163 to 257 s each on 16 vCPUs (AMD EPYC, Intel Xeon).", "r²SCAN optical spectrum in VASP, 4 runs (100 atoms): 541 to 1,480 s each on 16 vCPUs (AMD EPYC)."]}